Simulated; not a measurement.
{"formula": "Zr2CoIr2CuAl2", "space_group": "P-4m2", "property": "Mössbauer parameters", "of": {"nucleus": "193Ir"}, "method": {"name": "r²SCAN", "program": "dft", "known_error": "These runs use the DFT code's usual PAW data, as the ground state did."}, "notes": ["The hyperfine field rests on the calculated magnetic order, leaves out its orbital and dipolar parts, which can be as large, and isn't given as a value. It has hardly been tested at this nucleus, and may be several times off.", "Spin–orbit coupling is left out, which can move the gradients at and beside Ir. In our tests it moved some heavy elements' by next to nothing, and Bi's in Bi₂Se₃ by over half.", "The gradients are those of the magnetic state, whose order, uneven filling of the orbitals or slight distortion can give a site a gradient or an asymmetry that the structure's symmetry forbids.", "The remaining notes are on the crystal's structure and ground state.", "r²SCAN puts the magnetic metals Cr, Fe and Co too low in energy beside many of their compounds, so one that has been made can seem unstable, most of all where that element is among its competing phases.", "r²SCAN can give a metal moments that are too large, or that the real one lacks, and can choose the wrong order."], "caution": "Some of these results are doubtful; see the notes after them.", "values": {"sites": {"Ir1": {"isomer_shift_mm_per_s": 1.26, "quadrupole_splitting_mm_per_s": 0.52, "Vzz_1e21_V_per_m2": 3.34, "asymmetry": 0, "Vzz_axis": "along c", "contact_hyperfine_field_T": null}, "Ir2": {"isomer_shift_mm_per_s": 1.27, "quadrupole_splitting_mm_per_s": -0.61, "Vzz_1e21_V_per_m2": -3.98, "asymmetry": 0, "Vzz_axis": "along c", "contact_hyperfine_field_T": null}}, "mean_isomer_shift_mm_per_s": 1.26}, "structure": {"cell": {"a": 4.423, "c": 6.276}, "sites": [["Zr", "2g", 0, 0.5, 0.2487], ["Co", "1a", 0, 0, 0], ["Ir", "1b", 0.5, 0.5, 0], ["Ir", "1d", 0, 0, 0.5], ["Cu", "1c", 0.5, 0.5, 0.5], ["Al", "2g", 0, 0.5, 0.7536]], "relaxed_in": "r²SCAN", "starting_structure": "a calculated one from the Open Quantum Materials Database"}, "ground_state": {"method": "r²SCAN", "program": "dft", "energy_above_hull_meV_per_atom": 34, "magnetic_order": "antiferromagnetic"}, "notes_on_the_results": {"notes": ["The parameters are for atoms at rest. Velocities are for the γ ray of 73 keV. The splitting has the sign of eQVzz, for the ground level's tabulated quadrupole moment Q of +751 mb (Stone, IAEA, INDC(NDS)-0833, 2021). A site's number counts its element's sites in the structure's order.", "At Ir1, a coarser mesh of k-points changes the quadrupole splitting by 0.06 mm/s.", "At Ir1 the calculation gives a contact hyperfine field of zero.", "At Ir2 the calculation gives a contact hyperfine field of size 31.2 T.", "By Löwdin's projections in the DFT code, Ir1's d orbitals hold 8.06 electrons, and dxy + dx²−y² − (dxz + dyz)/2 − dz² is −0.04, with z along the axis of Vzz; Ir2's d orbitals hold 8.09 electrons, and dxy + dx²−y² − (dxz + dyz)/2 − dz² is +0.04, with z along the axis of Vzz. These counts move charge from anions to cations, so they compare only between sites with like neighbours, and to about 0.03 electron. A positive imbalance makes Vzz more positive, but uneven p orbitals, which aren't counted, often outweigh it.", "The isomer shift is against Ir metal, from the density at the nucleus by a straight line that is fitted to the measured shifts of 7 sites. So few sites make the known error itself unsure, and five of them are complex ions, which we calculated in salts of our own choice."]}, "run_times": {"this_property": ["r²SCAN single point with electric field gradients (16 atoms, 700 k-points, spin-polarised): 6.8 min on 4 vCPUs (Intel Xeon).", "r²SCAN single point with electric field gradients on a coarser k-mesh as a check (16 atoms, 360 k-points, spin-polarised): 2.7 min on 4 vCPUs (Intel Xeon).", "r²SCAN single point (16 atoms, 360 k-points, spin-polarised): 37 s on 16 vCPUs (AMD EPYC).", "Together these used 48 vCPU-minutes."]}}